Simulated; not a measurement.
{"material": "amorphous SiO₂/largely crystalline HfO₂ with an oxide layer of 50% C and 50% Ta", "family": "dipole layers between amorphous silica and largely crystalline hafnia", "design": {"dopant": "Ta", "codopant": "C", "share": 50}, "added_cations_1e14_per_cm2": {"C": 3.63, "Ta": 3.63}, "method": "Learned potentials made this structure. NEP89 quenched the two films, and PET-MAD relaxed them, and then, with every mass set to 25 u, melted the middle of the stack at 5000 K, held it at 3200 K for 4.5 ps, cooled it to 1400 K in 9 ps and then to 100 K, and relaxed it. r²SCAN at 500 eV (PAW, Γ point, dipole correction) then relaxed it for up to 12 steps, towards 0.12 eV/Å. Atoms tagged 0 stayed where the potentials put them, and those tagged 2 moved as one body. The undoped stacks' and crystalline oxides' values were calculated beforehand in the DFT code, with the same PAW files. A threshold shift is the vacuum step of a blank, which is the same stack with a layer of HfO₂, less this stack's. In trials with C alone, no chain of bonds joined the silica to the hafnia in 12 of 16 cells. The shift of such a cell is that of two separate faces with the oxide between them, and not of a bonded gate stack. About half of the carbon was free CO₂.", "check_against_measurements": "This method missed its check: for six elements, differences between mean shifts were 0.32 V off, where 0.25 was allowed and predicting no change gives 0.44. That supports a large change's direction, and not its size. The other quantities are unchecked.", "limits": "There is no silicon channel, gate metal or fixed charge, and the layer was put at the interface by hand. The potentials have no explicit long-range electrostatics. PET-MAD's energies favour large dipoles more than r²SCAN's do, so it probably exaggerates differences between layers. The slab's free faces can set its gap. The melt's height is fixed by an assumed volume for each oxide, which the added thickness mostly repeats.", "note": "This is one small glass. Its step scatters from glass to glass by 0.6 to 1.2 V, depending on the layer, so only the mean of many is a prediction. A state's shares are as the DFT code divides it among the atoms, and another division would give other shares.", "zero_of_the_shifts": "The blank only adds HfO₂ to HfO₂, which should shift nothing, yet its vacuum step lies 0.26 ± 0.05 V from that of the stack with no layer, for an unknown cause. So the zero of these shifts is unsure by about that much, and those from the blank were mostly more negative than the measured ones.", "threshold_shift_of_all_cells_V": {"mean": -0.28, "standard_error": 0.088, "cells": 122, "mean_from_the_stack_with_no_layer": -0.017}, "r2SCAN": {"vacuum_step_hafnia_less_silica_eV": -0.664, "slab_gap_eV": 3.833, "highest_filled_state_shares": {"Si": 0.0, "O": 0.93, "Hf": 0.05, "C": 0.0, "Ta": 0.02}, "lowest_empty_state_shares": {"Si": 0.0, "O": 0.35, "Hf": 0.16, "C": 0.0, "Ta": 0.48}, "threshold_shift_V": -0.815, "largest_force_left_eV_per_angstrom": 0.095, "dopants": {"C": {"effective_coordination_number": 2.24, "oxygen_bond_angstrom": 1.19, "share_of_its_oxygens_on_Si": 0.0, "share_of_its_oxygens_on_Hf": 0.22}, "Ta": {"effective_coordination_number": 4.81, "oxygen_bond_angstrom": 1.923, "share_of_its_oxygens_on_Si": 0.11, "share_of_its_oxygens_on_Hf": 0.74}}, "Si_O_Si_bridges": 46, "oxygens_on_one_Si": 4, "O_O_bonds": 0}, "structure_from_the_learned_potentials": {"cell_angstrom": [10.5, 10.5, 30.0], "elements": "Si O Si O O O O O O Si O O Si O O O Si O O O Si O O O Si O O O O O Si O Si Si Si Si Si Si O O O O O Si Si O O O Si O O Si O Si Si O O Si O Si O O O O Si O O O O O Si O O Hf O O O O O O O O Hf Hf O Hf O O Hf O O O O O O O O O Hf Hf Hf Hf Hf Hf Hf O Hf O O O O O Hf Hf Hf Hf O O O Hf O O O Hf O O O Hf O O O O O Hf Hf O O O O Hf O Hf O O O C O O O O O O O Ta C O O O O C Ta Ta C O O Ta O O O O", "tags": "00101001100001000111111100000101000011100011011011010110011001000110111021122122111211212121211222121211122111121121221122221122221212211212122111111111111111111111111111", "positions_angstrom": [[4.132, 8.754, 5.925], [2.688, 8.373, 5.223], [10.301, 9.463, 12.167], [7.721, 10.191, 6.286], [0.301, 9.819, 13.657], [3.812, 10.216, 6.533], [1.936, 1.716, 6.044], [3.858, 3.163, 10.048], [3.753, 9.029, 12.291], [5.612, 3.394, 6.637], [0.353, 2.418, 8.133], [10.269, 0.332, 6.64], [8.254, 7.881, 8.461], [9.258, 2.724, 10.339], [8.756, 3.938, 7.896], [3.432, 5.638, 8.343], [9.342, 2.672, 8.727], [1.603, 2.213, 10.626], [1.311, 4.546, 11.89], [6.217, 2.225, 10.529], [2.587, 8.245, 11.507], [5.858, 4.851, 10.478], [7.91, 1.661, 12.439], [1.297, 6.169, 9.766], [0.407, 1.832, 6.595], [3.043, 1.366, 8.313], [9.001, 9.326, 8.443], [4.945, 4.82, 6.214], [0.233, 7.231, 5.545], [1.133, 8.966, 11.325], [9.237, 6.753, 5.983], [3.216, 7.85, 10.052], [8.638, 3.799, 6.269], [2.546, 6.866, 8.968], [3.883, 5.871, 6.788], [1.753, 7.31, 6.071], [0.901, 5.969, 11.301], [6.372, 2.08, 12.144], [3.526, 0.614, 10.866], [9.83, 2.774, 5.768], [2.514, 5.866, 5.893], [5.71, 3.415, 8.241], [10.493, 2.39, 12.634], [1.416, 2.926, 12.074], [7.04, 8.724, 6.067], [6.233, 3.606, 12.749], [2.747, 0.413, 13.579], [8.46, 1.379, 8.249], [5.426, 3.447, 9.802], [9.764, 0.241, 11.326], [4.424, 7.41, 6.813], [8.484, 7.026, 11.485], [5.634, 8.903, 5.263], [6.008, 5.116, 12.089], [9.333, 1.756, 11.67], [9.16, 6.843, 7.606], [8.917, 5.226, 5.556], [3.001, 1.797, 9.891], [8.016, 7.365, 9.965], [3.354, 1.25, 6.745], [6.888, 8.104, 7.589], [9.821, 6.098, 11.489], [7.098, 3.296, 5.972], [4.581, 2.198, 6.233], [8.854, 0.055, 7.399], [2.678, 3.03, 13.093], [5.312, 0.944, 12.681], [1.863, 7.658, 7.69], [7.263, 6.204, 12.218], [4.613, 5.623, 12.727], [3.859, 0.193, 12.421], [8.114, 7.74, 5.32], [9.189, 1.565, 24.722], [1.372, 4.932, 19.293], [0.241, 6.567, 18.705], [6.38, 1.562, 24.773], [9.19, 5.067, 24.72], [7.947, 4.931, 21.141], [1.45, 3.314, 22.961], [3.945, 8.563, 24.723], [8.35, 1.969, 17.108], [5.611, 5.496, 18.067], [6.834, 8.436, 19.277], [10.484, 10.312, 24.349], [0.695, 1.214, 15.973], [9.29, 3.429, 20.638], [3.94, 1.57, 24.718], [5.764, 2.991, 19.669], [7.817, 1.564, 23.25], [8.081, 8.535, 21.037], [3.981, 6.813, 22.764], [3.173, 3.919, 18.753], [9.196, 8.565, 24.723], [10.02, 0.499, 18.472], [7.531, 10.345, 19.227], [3.937, 5.067, 24.724], [6.379, 5.063, 24.774], [3.975, 3.32, 22.764], [1.609, 7.847, 17.71], [5.234, 6.814, 24.349], [9.397, 10.306, 20.481], [2.568, 5.065, 23.248], [3.952, 3.34, 20.551], [9.5, 6.933, 20.505], [3.843, 6.856, 20.712], [6.7, 3.314, 22.96], [10.487, 6.814, 24.345], [10.463, 3.743, 16.201], [4.653, 2.124, 15.06], [2.025, 6.828, 12.243], [2.88, 1.765, 21.164], [9.226, 3.313, 22.766], [3.772, 5.465, 17.208], [2.972, 4.919, 13.654], [7.817, 5.064, 23.249], [7.029, 1.702, 18.653], [9.229, 10.312, 22.765], [1.13, 5.064, 24.771], [5.475, 8.83, 17.781], [2.38, 10.372, 20.436], [1.13, 1.563, 24.777], [6.386, 8.565, 24.775], [6.703, 10.313, 22.957], [5.229, 3.314, 24.347], [6.089, 6.809, 15.417], [8.426, 9.728, 15.447], [6.705, 6.815, 22.963], [5.237, 10.312, 24.348], [1.453, 10.314, 22.961], [3.98, 10.311, 22.766], [7.794, 6.612, 19.262], [9.23, 6.815, 22.763], [0.006, 5.105, 20.801], [2.572, 8.565, 23.249], [2.566, 1.564, 23.25], [8.025, 3.638, 19.001], [2.654, 4.978, 21.076], [1.456, 6.816, 22.955], [2.82, 6.507, 18.974], [10.48, 3.313, 24.349], [2.416, 9.44, 18.553], [7.821, 8.564, 23.25], [1.136, 8.562, 24.772], [10.488, 8.611, 20.251], [8.459, 8.399, 17.34], [5.466, 2.797, 15.527], [0.93, 8.866, 16.1], [3.813, 4.741, 15.378], [9.05, 8.383, 12.202], [5.204, 5.184, 20.753], [1.174, 5.026, 14.84], [4.089, 0.489, 19.421], [8.303, 1.661, 20.914], [10.148, 1.984, 17.43], [0.89, 4.572, 16.0], [1.582, 4.988, 17.04], [3.121, 7.221, 16.61], [6.287, 3.468, 16.0], [0.612, 0.723, 20.69], [8.456, 9.075, 16.388], [6.65, 4.925, 19.525], [1.569, 10.33, 15.082], [5.825, 7.842, 14.96], [5.589, 8.885, 14.519], [5.357, 7.999, 20.384], [4.291, 10.256, 17.704], [3.2, 10.35, 16.142], [2.691, 8.498, 21.165], [0.173, 3.181, 18.966], [5.62, 1.077, 17.419]]}, "structure_after_r2SCAN": {"cell_angstrom": [10.5, 10.5, 30.0], "elements": "Si O Si O O O O O O Si O O Si O O O Si O O O Si O O O Si O O O O O Si O Si Si Si Si Si Si O O O O O Si Si O O O Si O O Si O Si Si O O Si O Si O O O O Si O O O O O Si O O Hf O O O O O O O O Hf Hf O Hf O O Hf O O O O O O O O O Hf Hf Hf Hf Hf Hf Hf O Hf O O O O O Hf Hf Hf Hf O O O Hf O O O Hf O O O Hf O O O O O Hf Hf O O O O Hf O Hf O O O C O O O O O O O Ta C O O O O C Ta Ta C O O Ta O O O O", "tags": "00101001100001000111111100000101000011100011011011010110011001000110111021122122111211212121211222121211122111121121221122221122221212211212122111111111111111111111111111", "positions_angstrom": [[4.132, 8.754, 5.925], [2.688, 8.373, 5.223], [10.382, 9.547, 12.1], [7.721, 10.191, 6.286], [0.37, 10.005, 13.556], [3.812, 10.216, 6.533], [1.936, 1.716, 6.044], [3.936, 3.151, 10.092], [3.855, 9.015, 12.242], [5.612, 3.394, 6.637], [0.353, 2.418, 8.133], [10.269, 0.332, 6.64], [8.254, 7.881, 8.461], [9.306, 2.776, 10.332], [8.756, 3.938, 7.896], [3.432, 5.638, 8.343], [9.342, 2.672, 8.727], [1.706, 2.144, 10.66], [1.395, 4.533, 11.756], [6.342, 2.265, 10.484], [2.655, 8.258, 11.474], [5.944, 4.897, 10.407], [8.006, 1.699, 12.436], [1.28, 6.218, 9.751], [0.407, 1.832, 6.595], [3.043, 1.366, 8.313], [9.001, 9.326, 8.443], [4.945, 4.82, 6.214], [0.233, 7.231, 5.545], [1.215, 8.999, 11.296], [9.237, 6.753, 5.983], [3.264, 7.848, 10.018], [8.638, 3.799, 6.269], [2.546, 6.866, 8.968], [3.883, 5.871, 6.788], [1.753, 7.31, 6.071], [0.949, 5.98, 11.294], [6.48, 2.115, 12.099], [3.686, 0.549, 10.728], [9.83, 2.774, 5.768], [2.514, 5.866, 5.893], [5.71, 3.415, 8.241], [10.57, 2.429, 12.616], [1.505, 2.937, 12.062], [7.04, 8.724, 6.067], [6.34, 3.667, 12.65], [2.847, 0.513, 13.352], [8.46, 1.379, 8.249], [5.495, 3.468, 9.801], [9.833, 0.3, 11.228], [4.424, 7.41, 6.813], [8.568, 7.075, 11.486], [5.634, 8.903, 5.263], [6.108, 5.178, 12.013], [9.414, 1.798, 11.65], [9.16, 6.843, 7.606], [8.917, 5.226, 5.556], [3.086, 1.783, 9.88], [8.074, 7.368, 9.968], [3.354, 1.25, 6.745], [6.888, 8.104, 7.589], [9.885, 6.125, 11.545], [7.098, 3.296, 5.972], [4.581, 2.198, 6.233], [8.854, 0.055, 7.399], [2.738, 3.097, 13.098], [5.438, 0.934, 12.565], [1.863, 7.658, 7.69], [7.345, 6.26, 12.205], [4.714, 5.711, 12.608], [4.004, 0.18, 12.288], [8.114, 7.74, 5.32], [9.446, 1.913, 24.428], [1.607, 5.256, 19.041], [0.496, 6.909, 18.473], [6.636, 1.911, 24.478], [9.446, 5.415, 24.425], [8.199, 5.296, 20.848], [1.706, 3.662, 22.666], [4.202, 8.912, 24.429], [8.527, 2.275, 16.846], [5.848, 5.887, 17.816], [7.077, 8.76, 18.951], [10.741, 10.66, 24.054], [0.81, 1.586, 15.681], [9.54, 3.771, 20.356], [4.197, 1.918, 24.424], [6.01, 3.36, 19.397], [8.074, 1.912, 22.955], [8.323, 8.864, 20.734], [4.238, 7.161, 22.469], [3.415, 4.239, 18.483], [9.452, 8.914, 24.428], [10.245, 0.859, 18.211], [7.782, 10.65, 18.93], [4.194, 5.415, 24.429], [6.636, 5.411, 24.479], [4.231, 3.669, 22.469], [1.879, 8.153, 17.487], [5.491, 7.162, 24.055], [9.627, 10.641, 20.203], [2.825, 5.413, 22.953], [4.202, 3.678, 20.281], [9.742, 7.278, 20.233], [4.101, 7.205, 20.426], [6.957, 3.662, 22.665], [10.743, 7.162, 24.05], [10.555, 4.153, 16.003], [5.292, 2.368, 14.787], [2.097, 6.838, 12.203], [3.091, 2.125, 20.88], [9.483, 3.661, 22.471], [4.014, 5.744, 16.962], [3.091, 5.004, 13.544], [8.073, 5.412, 22.954], [7.284, 2.037, 18.447], [9.486, 10.661, 22.471], [1.387, 5.413, 24.476], [5.655, 9.206, 17.52], [2.587, 10.726, 20.172], [1.386, 1.911, 24.482], [6.643, 8.914, 24.48], [6.96, 10.661, 22.662], [5.486, 3.662, 24.052], [5.998, 6.993, 15.177], [8.393, 10.276, 15.106], [6.962, 7.164, 22.668], [5.494, 10.66, 24.053], [1.71, 10.663, 22.666], [4.236, 10.659, 22.472], [8.064, 6.956, 18.953], [9.486, 7.164, 22.468], [0.245, 5.435, 20.538], [2.829, 8.913, 22.955], [2.822, 1.913, 22.955], [8.276, 3.985, 18.72], [2.905, 5.317, 20.792], [1.712, 7.164, 22.66], [3.082, 6.816, 18.691], [10.737, 3.661, 24.055], [2.68, 9.757, 18.305], [8.078, 8.912, 22.956], [1.393, 8.911, 24.478], [10.743, 8.964, 19.993], [8.508, 8.774, 16.872], [5.951, 3.169, 15.299], [1.113, 9.192, 15.946], [3.949, 4.805, 15.234], [9.143, 8.452, 12.154], [5.456, 5.523, 20.489], [1.326, 5.361, 14.64], [4.288, 0.878, 19.168], [8.502, 2.01, 20.6], [10.32, 2.342, 17.162], [1.032, 4.922, 15.809], [1.767, 5.29, 16.824], [3.314, 7.474, 16.3], [6.618, 3.972, 15.809], [0.82, 1.096, 20.419], [8.458, 9.543, 15.989], [6.896, 5.275, 19.256], [1.692, 10.629, 14.908], [5.748, 8.084, 14.862], [5.544, 9.176, 14.535], [5.627, 8.316, 20.084], [4.504, 10.66, 17.454], [3.326, 10.814, 15.948], [2.956, 8.837, 20.872], [0.411, 3.514, 18.708], [5.856, 1.459, 17.21]]}, "run_times": ["melt and quench of 2 cells with the learned potential PET-MAD, 64 runs (170 atoms): 2,721 to 7,234 s each on 4 vCPUs (AMD EPYC, Intel Xeon).", "r²SCAN relaxation, 125 runs (170 atoms): 143 to 1,451 s each on 16 vCPUs (AMD EPYC, Intel Xeon).", "HSE06 single point, 4 runs (170 atoms): 526 to 774 s each on 16 vCPUs (AMD EPYC, Intel Xeon)."]}